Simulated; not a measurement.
{"formula": "UMnGa5", "space_group": "P4/mmm", "property": "magnetic ground state among collinear orders", "method": {"name": "r²SCAN", "program": "dft", "known_error": "On compounds of Ce, Yb and the actinides in our tests, it told rightly whether a magnet has a net moment or is an antiferromagnet in 29 of 41, and gave moments to 30 of 43 that have no magnetic order. Its competing phases and elements may have used any of our builds. Put on one zero, their energies agreed within 0.13 meV per atom in nine of ten, but about one magnetic run in fifty ended in another state."}, "notes": ["The moments are spins alone, and a site's is that within a sphere whose radius is about 0.4 of its atom's shortest bond.", "The values with spin–orbit coupling rest on a further run, with no atom moved and the spins started along c. All the others leave it out. A small change in an actinide's spin doesn't show that the coupling matters little.", "A partly filled 5f shell has several states in r²SCAN, and a calculation can end in one that is up to 0.1 eV per atom above the lowest, with another gap and another ranking of the magnetic orders. In our tests, r²SCAN's volumes for metals with moments on uranium ran from 4% too small to 7% too large.", "The moments on uranium are the spins alone, without the orbital moment, which opposes the spin and is usually as large or larger. The real moments on uranium, and their order, may be quite different, and in many such metals they vanish.", "Plain r²SCAN's moments in the antiferromagnetic metals that we tested were about right where the measured ones are large, but 1 to 2 μB too high where those are about 2 μB or less. Plain r²SCAN also gives moments, small or large, to many metals that have no magnetic order.", "DFT can miss strong correlation in the 5f bands of uranium, so the real states at the Fermi level may be quite different."], "caution": "Some of these results are doubtful; see the notes after them.", "structure": {"cell": {"a": 4.321, "c": 6.861}, "sites": [["U", "1a", 0, 0, 0], ["Mn", "1b", 0, 0, 0.5], ["Ga", "1c", 0.5, 0.5, 0], ["Ga", "4i", 0, 0.5, 0.3039]], "relaxed_in": "r²SCAN", "starting_structure": "a calculated one from the Alexandria database"}, "values": {"magnetic_order": "antiferromagnetic", "kind_of_order_is_decided_in_this_method": false, "net_moment_μB_per_formula_unit": 0.0, "site_moments_μB": {"U": [2.31, -2.31], "Mn": [3.09, -3.09]}, "with_spin_orbit": {"sizes_of_spin_moments_μB": {"U": 2.17, "Mn": 3.09}}, "without_it_on_the_same_k_points": {"sizes_of_spin_moments_μB": {"U": 2.32, "Mn": 3.09}}, "list_of_orders_from_another_structure_or_filling": [{"order": "the ground state's order (spins opposed in none of the Mn–U pairs at 3.35 Å and all of the U–U pairs at 4.36 Å)", "energy_meV_per_magnetic_atom": -224}, {"order": "Mn opposed to U (spins opposed in all of the Mn–U pairs at 3.35 Å and none of the U–U pairs at 4.36 Å)", "energy_meV_per_magnetic_atom": -148}, {"order": "spins opposed in half of the Mn–U pairs at 3.35 Å and all of the U–U pairs at 4.36 Å", "energy_meV_per_magnetic_atom": -128}, {"order": "parallel spins", "energy_meV_per_magnetic_atom": 0}]}, "ground_state": {"method": "r²SCAN", "program": "dft", "energy_above_hull_meV_per_atom": 0}, "notes_on_the_results": {"notes": ["By their coarse meshes of k-points, the list's energies can be several meV off.", "The runs in the list of orders had another structure, spin state or filling of the orbitals than the ground state, so their energies don't measure the coupling of its spins.", "Spins are parallel out to 3.43 Å, and opposed in all of the Mn–Mn pairs at 4.32 Å and in all of the U–U pairs at 4.32 Å. The spins form alternating (110) layers, 3.1 Å apart.", "This is the lowest state found from 11 collinear starts. The list's distances and energies, per U or Mn atom, are from rougher runs with fewer k-points, on the structure relaxed from parallel spins. With the two compared states relaxed and with the full k-points, this state lies 241 meV per U or Mn atom below parallel spins. The list leaves out further states, from −128 up.", "Its orders lie further apart than couplings of spins could put them, mostly by their fillings of the 5f orbitals, so the order is in doubt."]}}